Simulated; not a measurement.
{"formula": "CdInSbTe", "space_group": "R3m", "property": "Bader charges", "method": {"name": "r²SCAN+rVV10, with Bader's analysis of the density", "program": "our DFT code", "known_error": "In our tests on over 100 crystals, our DFT code's and VASP's mean charges of an element differed by 0.01 e in the median, and by about 0.3 e at most, in perchlorates, where our DFT code's match a calculation with all the electrons."}, "notes": ["A Bader charge is not an oxidation state: in a salt it's usually smaller, and in an alloy it also counts how the atoms share the space.", "Our own script averages the atoms' charges, and gives any maximum of the density on a bond between two like atoms of a non-metal or metalloid to those atoms.", "The values leave out spin–orbit coupling.", "The remaining notes are on the crystal's structure and ground state.", "The ground state's two gaps alone don't show whether spin–orbit coupling has inverted the bands.", "Without spin–orbit coupling, a narrow gap in r²SCAN+rVV10 of a compound of Sb, Te, Hg or Tl can be too wide as well as too narrow.", "With spin–orbit coupling a gap in r²SCAN+rVV10 is usually too narrow, unless the bands are inverted, so it needn't be nearer the real one than the gap without."], "structure": {"cell": {"a": 4.605, "c": 22.667}, "sites": [["Cd", "3a", 0, 0, 0], ["In", "3a", 0, 0, 0.4961], ["Sb", "3a", 0, 0, 0.123], ["Te", "3a", 0, 0, 0.6218]], "relaxed_in": "r²SCAN+rVV10", "starting_structure": "a calculated one, made by putting other elements into a structure from the Materials Project or the Crystallography Open Database and relaxing it with the learned potential PET-OMat"}, "values": {"mean_charges_e": {"Cd": 0.53, "In": 0.6, "Sb": -0.51, "Te": -0.62}, "mean_basin_volumes_Å3": {"Cd": 25.4, "In": 27.0, "Sb": 41.9, "Te": 44.5}}, "ground_state": {"method": "r²SCAN+rVV10", "program": "our DFT code", "energy_above_hull_meV_per_atom": 17, "magnetic_order": "none"}, "run_times": {"this_property": ["Our DFT code, r²SCAN+rVV10 single point with Bader charges (4 atoms, 256 k-points): 10 s on 4 vCPUs (AMD EPYC)."]}}